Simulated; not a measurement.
{"formula": "Bi2MgSnO6", "space_group": "P2_1/c", "property": "orbital make-up of the electronic states", "method": {"name": "r²SCAN, with Löwdin's projections of the states", "program": "our DFT code", "known_error": "In our tests on 61 crystals, our DFT code and VASP agreed within 0.05 eV on a centre and 1 point on a share nine times in ten, but another choice of orbitals often changes a share by 10 to 60% of itself, and typically moves a centre by 0.1 eV, or by 0.3 for an early metal's d and 0.7 for a metal's p."}, "notes": ["Our DFT code projects the states on free atoms' orbitals, made orthogonal by Löwdin's method, and our own script averages over energy, so counts and shares are approximate.", "A shell's centre is the mean energy of the middle 80% of its filled states, over all its element's atoms, and its marks are the means around their 10% and 90% points. Its count includes its share of the bonds, so a formally empty shell has one too.", "What a shell has below the lowest energy that is counted, as in the 2s bands of N, O and F, is left out, so its count can be short.", "Energies are from the valence-band top, and states are counted down to −12 eV, or −17 for Bi 6s and Sn 5s. A shell may have gaps between its marks, so its centre is a mean and needn't be a level. Weight in a distant band can pull a mark far out, and the centre too.", "The shares of the highest filled and the lowest empty state are means over any states that are degenerate with them. Those within 0.3 eV can differ, since a flatter band nearby can outweigh that state.", "The rest of the states lies in shells that aren't named, such as most elements' outer s, or in no orbital, as between the atoms. Most metals' empty p shells aren't projected on, so their neighbours' counts and shares take in part of that weight.", "These states are calculated without spin–orbit coupling, which would split Bi 6p and Sn 5p.", "The remaining notes are on the crystal's structure and ground state.", "With spin–orbit coupling a gap in r²SCAN is usually too narrow, so it needn't be nearer the real one than the gap without."], "structure": {"cell": {"a": 5.509, "b": 5.831, "c": 9.649, "beta": 124.54}, "sites": [["Bi", "4e", 0.2411, 0.0447, 0.7501], ["Mg", "2a", 0, 0, 0], ["Sn", "2d", 0.5, 0, 0.5], ["O", "4e", 0.1373, 0.1877, 0.4504], ["O", "4e", 0.2681, 0.6962, 0.4483], ["O", "4e", 0.3621, 0.0341, 0.2512]], "relaxed_in": "r²SCAN", "starting_structure": "a calculated one from the Alexandria database"}, "values": {"filled_shells": {"Bi 6s": {"electrons_per_atom": 1.8, "centre_eV": -8.29, "lower_mark_eV": -9.9, "upper_mark_eV": -0.4}, "Bi 6p": {"electrons_per_atom": 1.3, "centre_eV": -3.79, "lower_mark_eV": -5.1, "upper_mark_eV": -2.0}, "Sn 5s": {"electrons_per_atom": 0.6, "centre_eV": -6.75, "lower_mark_eV": -7.3, "upper_mark_eV": -6.0}, "Sn 5p": {"electrons_per_atom": 0.9, "centre_eV": -4.41, "lower_mark_eV": -6.3, "upper_mark_eV": -2.7}, "O 2p": {"electrons_per_atom": 5.1, "centre_eV": -2.67, "lower_mark_eV": -5.4, "upper_mark_eV": -0.9}}, "shares_within_0.3_eV_of_the_valence_band_top_percent": {"O 2p": 78, "Bi 6s": 17, "Bi 6p": 2, "the rest": 2}, "shares_within_0.3_eV_of_the_conduction_band_bottom_percent": {"Bi 6p": 63, "O 2p": 18, "Sn 5s": 3, "Sn 5p": 2, "Bi 6s": 1, "the rest": 13}, "shares_of_the_highest_filled_state_percent": {"O 2p": 79, "Bi 6s": 17, "Bi 6p": 1, "the rest": 2}, "shares_of_the_lowest_empty_state_percent": {"Bi 6p": 64, "O 2p": 16, "Sn 5s": 4, "Sn 5p": 2, "Bi 6s": 1, "the rest": 14}}, "ground_state": {"method": "r²SCAN", "program": "our DFT code", "energy_above_hull_meV_per_atom": 41, "magnetic_order": "none"}, "notes_on_the_results": {"notes": ["The remaining notes are on the crystal's structure and ground state.", "Without spin–orbit coupling, a wide gap in r²SCAN of an oxide of Bi is typically within about 10% of the measured edge of absorption."]}, "run_times": {"this_property": ["Our DFT code, r²SCAN single point with density of states (20 atoms, 100 k-points, 700-point k-mesh for the density of states): 64 s on 16 vCPUs (Intel Xeon)."]}}